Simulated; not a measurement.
{"formula": "C11H12N2O2", "space_group": "P-1", "property": "spin–orbit splittings at the band edges", "method": {"name": "r²SCAN with spin–orbit coupling", "program": "dft", "known_error": "In our tests on 11 semiconductors with no atom heavier than tellurium, r²SCAN's split-off energies were typically 5% under the measured ones (in Carrier and Wei, arXiv:cond-mat/0403409), while its gaps are usually too narrow, and its spin splittings have had only one test against measurement (Sakano et al., arXiv:1205.3005)."}, "notes": ["The bands, and so the gap, were made self-consistent with spin–orbit coupling, with no atom moved.", "The crystal has an inversion, which with time reversal keeps every level twofold, so no band's spins are split.", "Coordinates of k are in the reciprocal axes of the conventional cell.", "The remaining notes are on the crystal's structure and ground state.", "In a crystal of molecules, the gap in r²SCAN+rVV10 was typically 35 to 45% narrower than by G₀W₀ in our tests."], "values": {"r²SCAN_gap_without_the_coupling_eV": 3.13, "r²SCAN_gap_with_the_coupling_eV": 3.13, "valence_top_at": "near k = (−0.29, 0.38, 0.08)", "conduction_bottom_at": "near k = (0.17, 0.33, −0.67)", "valence_spin_splitting_meV": 0, "valence_spin_splitting_coefficient_α_eV_Å": 0, "conduction_spin_splitting_meV": 0, "conduction_spin_splitting_coefficient_α_eV_Å": 0}, "structure": {"cell": {"a": 7.201, "b": 8.848, "c": 8.883, "alpha": 118.81, "beta": 99.17, "gamma": 93}, "sites": [["C", "2i", 0.1706, 0.3733, 0.3779], ["C", "2i", 0.2229, 0.5278, 0.9339], ["C", "2i", 0.2405, 0.5439, 0.4225], ["C", "2i", 0.2339, 0.7225, 0.0266], ["C", "2i", 0.2337, 0.8106, 0.9322], ["C", "2i", 0.2404, 0.0776, 0.9028], ["C", "2i", 0.2463, 0.8191, 0.2072], ["C", "2i", 0.2488, 0.9912, 0.0128], ["C", "2i", 0.2621, 0.0007, 0.2961], ["C", "2i", 0.2657, 0.0826, 0.1956], ["C", "2i", 0.2735, 0.0972, 0.4908], ["H", "2i", 0.0486, 0.3251, 0.4074], ["H", "2i", 0.1061, 0.4644, 0.8183], ["H", "2i", 0.1355, 0.1342, 0.5213], ["H", "2i", 0.1461, 0.1767, 0.9409], ["H", "2i", 0.1871, 0.9799, 0.7652], ["H", "2i", 0.2032, 0.476, 0.0205], ["H", "2i", 0.2254, 0.7382, 0.7917], ["H", "2i", 0.2443, 0.7542, 0.2839], ["H", "2i", 0.3136, 0.0134, 0.545], ["H", "2i", 0.3537, 0.4892, 0.8869], ["H", "2i", 0.3806, 0.141, 0.9149], ["H", "2i", 0.3764, 0.2165, 0.5581], ["O", "2i", 0.195, 0.6887, 0.5009], ["O", "2i", 0.4022, 0.5224, 0.3453], ["N", "2i", 0.2859, 0.2699, 0.2817], ["N", "2i", 0.4262, 0.3516, 0.2597]], "relaxed_in": "r²SCAN+rVV10", "starting_structure": "a measured one from the Crystallography Open Database"}, "ground_state": {"method": "r²SCAN+rVV10", "program": "dft", "energy_above_hull_meV_per_atom": 264, "magnetic_order": "none"}, "notes_on_the_results": {"notes": ["Without the coupling, neither edge is a threefold level that lies clear of the other bands, so no split-off energy is given.", "The remaining notes are on the crystal's structure and ground state.", "Its volume ends 6% smaller than in the measured structure from which it began. The calculation leaves out thermal and zero-point expansion."]}, "run_times": {"this_property": ["r²SCAN single point, 2 runs (54 atoms): 10 s (24 k-points) and 33 s (96 k-points) on 16 vCPUs (Intel Xeon).", "r²SCAN single point with band energies, 2 runs (54 atoms, 24 k-points): 17 s (bands at 48 k-points) and 24 s (bands at 108 k-points) on 16 vCPUs (Intel Xeon).", "r²SCAN+SOC single point with band energies (54 atoms, 24 k-points, with a search for the band edges over many further k-points): 14 s on 16 vCPUs (AMD EPYC).", "Together these used 26 vCPU-minutes."]}}